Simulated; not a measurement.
{"formula": "Ca3Zn(SeO3)4", "space_group": "I4_1/a", "property": "electric field gradients and quadrupole couplings", "method": {"name": "r²SCAN", "program": "dft", "known_error": "In our tests on 74 crystals, 83 quadrupole couplings of various elements lay typically 10% from the measured ones, and within 25% four times in five, though small ones can be far off."}, "notes": ["The gradients are for atoms at rest. Vzz is the tensor's principal value of largest size. A coupling is the size of eQVzz/h, for the isotope's tabulated quadrupole moment Q (Stone, IAEA, INDC(NDS)-0833, 2021). A site's number counts its element's sites in the structure's order.", "The remaining notes are on the crystal's structure and ground state.", "The gap in r²SCAN is typically 20 to 30% too narrow, by our tests."], "values": {"sites": {"Ca1": {"Vzz_1e21_V_per_m2": 3.36, "asymmetry": 0.0, "isotope": "43Ca", "quadrupole_coupling_size_MHz": 3.31, "highest_NQR_line_MHz": 0.71}, "Ca2": {"Vzz_1e21_V_per_m2": 3.46, "asymmetry": 0.58, "isotope": "43Ca", "quadrupole_coupling_size_MHz": 3.41, "highest_NQR_line_MHz": 0.706}, "Zn": {"Vzz_1e21_V_per_m2": -0.97, "asymmetry": 0.0, "Vzz_axis": "along c", "isotope": "67Zn", "quadrupole_coupling_size_MHz": 2.87, "highest_NQR_line_MHz": 0.861}, "Se": {"Vzz_1e21_V_per_m2": -34.9, "asymmetry": 0.08}, "O1": {"Vzz_1e21_V_per_m2": 13.6, "asymmetry": 0.1, "isotope": "17O", "quadrupole_coupling_size_MHz": 8.41, "highest_NQR_line_MHz": 2.52}, "O2": {"Vzz_1e21_V_per_m2": 12.7, "asymmetry": 0.58, "isotope": "17O", "quadrupole_coupling_size_MHz": 7.88, "highest_NQR_line_MHz": 2.24}, "O3": {"Vzz_1e21_V_per_m2": 13.8, "asymmetry": 0.1, "isotope": "17O", "quadrupole_coupling_size_MHz": 8.55, "highest_NQR_line_MHz": 2.56}}}, "structure": {"origin_choice": 2, "cell": {"a": 7.559, "c": 22.613}, "sites": [["Ca", "4a", 0, 0.25, 0.125], ["Ca", "8e", 0, 0.25, 0.3006], ["Zn", "4b", 0, 0.25, 0.625], ["Se", "16f", 0.1673, 0.0699, 0.4413], ["O", "16f", 0.0833, 0.4454, 0.8753], ["O", "16f", 0.0974, 0.0623, 0.6751], ["O", "16f", 0.129, 0.3959, 0.0306]], "relaxed_in": "r²SCAN", "starting_structure": "a guess, made by putting other elements into another crystal's structure, and relaxing or resizing it with learned potentials"}, "ground_state": {"method": "r²SCAN", "program": "dft", "energy_above_hull_meV_per_atom": 0, "magnetic_order": "none"}, "run_times": {"this_property": ["r²SCAN single point with electric field gradients (40 atoms, 75 k-points): 17 s on 16 vCPUs (AMD EPYC)."]}}